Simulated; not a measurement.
{"formula": "BaNiSn2Ge", "space_group": "I4mm", "property": "surface energy and work function", "of": {"face": "(1 1 2)", "terminations": ["Ni, with BaSn2 at 0.82 Å beneath it as cut", "Ge, with BaSn2 at 0.43 Å beneath it as cut"]}, "method": {"name": "r²SCAN on a slab", "program": "dft", "known_error": "In our r²SCAN tests, work functions were 0.2 eV too low on average and up to 0.7 (37 faces of 16 crystals), and five elements' mean surface energies within 21% of measurement; compounds' are untested."}, "notes": ["The slab has no spin, so any moment that Ni would take up at the face is left out.", "The surface stress is rough: in our test on one face of a metal, it went from 0.8 to 1.9 N/m with the mesh and the thickness.", "The cut breaks 9.5 Ba–Sn (3.54 to 3.59 Å), 4.8 Ba–Ge (3.42 Å), 4.8 Ba–Ni (3.68 Å), 4.8 Ni–Sn (2.61 Å), 4.8 Sn–Ge (3.00 Å) and 4.8 Sn–Sn (3.32 Å) bonds per nm², for the two new faces together.", "The slab's two sides differ, so its energy and stress are their means, and any pair of numbers is in the order of the terminations.", "The slab is bare and stoichiometric. A learned potential (PET-OMat) chose its cut and starting positions, from which r²SCAN relaxed it, with its middle held. A reconstruction may have been missed, and no other thickness was tried.", "The values leave out spin–orbit coupling."], "structure": {"cell": {"a": 4.701, "c": 10.723}, "sites": [["Ba", "2a", 0, 0, 0], ["Ni", "2a", 0, 0, 0.3521], ["Sn", "4b", 0, 0.5, 0.2469], ["Ge", "2a", 0, 0, 0.5737]], "relaxed_in": "r²SCAN", "starting_structure": "a calculated one from the Open Quantum Materials Database", "slab": {"atoms": 30, "thickness_A": 17.0, "surface_cell": {"a": 6.31, "b": 6.65, "gamma": 90.0}}}, "values": {"mean_surface_energy_J_per_m2": 0.67, "work_function_eV": [3.53, 3.51], "mean_tensile_surface_stress_averaged_over_directions_N_per_m": 0.7, "outer_atoms_move_out_from_slab_middle_A": [{"Ni": -0.65}, {"Ge": -0.2}]}, "ground_state": {"method": "r²SCAN", "program": "dft", "energy_above_hull_meV_per_atom": 48, "magnetic_order": "none"}, "run_times": {"this_property": ["The learned potential PET-OMat, first guess at the structure, which DFT may not use (5 atoms): 9 s on 4 vCPUs (AMD EPYC).", "The learned potential PET-OMat, screening and relaxations of candidate slabs, 3 runs (at most 112 atoms): from 39 s (1 face) to 2.4 min (12 faces) on 16 vCPUs (AMD EPYC), summing to 3.7 min.", "r²SCAN relaxation in a fixed cell, 5 runs (cell with vacuum): from 29 s (15 atoms, 64 k-points, 4 steps) to 2.4 min (40 atoms, 24 k-points, 5 steps) on 16 vCPUs (Intel Xeon), summing to 7.5 min.", "r²SCAN single point, 6 runs: from 46 s (10 atoms, 1,053 k-points) to 2.2 min (40 atoms, 54 k-points, cell with vacuum) on 16 vCPUs (Intel Xeon), summing to 9.5 min.", "r²SCAN single point, 4 runs: from 97 s (5 atoms, 1,872 k-points) to 3.0 min (5 atoms, 1,863 k-points) on 4 vCPUs (Intel Xeon), summing to 8.2 min.", "Together these used 6.1 vCPU-hours.", "These runs were for 5 cuts of its faces together."]}}